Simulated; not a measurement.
{"formula": "SrAg2InGe", "space_group": "Imm2", "property": "surface energy and work function", "of": {"face": "(1 0 3)", "terminations": ["half a plane of In, with Ge at 0.19 Å beneath it as cut", "half a plane of In, with 2 Ag at 1.68 Å beneath it as cut"]}, "method": {"name": "r²SCAN on a slab", "program": "dft", "known_error": "In our r²SCAN tests, work functions were 0.2 eV too low on average and up to 0.7 (37 faces of 16 crystals), and five elements' mean surface energies within 21% of measurement; compounds' are untested."}, "notes": ["The surface stress is rough: in our test on one face of a metal, it went from 0.8 to 1.9 N/m with the mesh and the thickness.", "The cut leaves half of one plane on each side, and a face that ends in a whole plane can have very different values.", "The slab's two sides differ, so its energy and stress are their means, and any pair of numbers is in the order of the terminations.", "The slab is bare and stoichiometric. A learned potential (PET-OMat) chose its cut and starting positions, from which r²SCAN relaxed it, with its middle held. A reconstruction may have been missed, and no other thickness was tried."], "caution": "Some of these results are doubtful; see the notes after them.", "values": {"mean_surface_energy_J_per_m2": 0.8, "work_function_eV": [3.44, 3.76], "mean_tensile_surface_stress_averaged_over_directions_N_per_m": 0.6, "outer_atoms_move_out_from_slab_middle_A": [{"In": -0.09}, {"In": -0.18}]}, "structure": {"cell": {"a": 4.342, "b": 4.557, "c": 11.819}, "sites": [["Sr", "2a", 0, 0, 0], ["Ag", "2a", 0, 0, 0.3858], ["Ag", "2b", 0, 0.5, 0.7259], ["In", "2b", 0, 0.5, 0.2476], ["Ge", "2a", 0, 0, 0.6033]], "relaxed_in": "r²SCAN", "starting_structure": "a calculated one from the Alexandria database", "slab": {"atoms": 50, "thickness_A": 14.6, "surface_cell": {"a": 9.11, "b": 9.08, "gamma": 104.5}}}, "ground_state": {"method": "r²SCAN", "program": "dft", "energy_above_hull_meV_per_atom": 21, "magnetic_order": "none"}, "notes_on_the_results": {"notes": ["Relaxing forms new Ag–Ge bonds of 2.78 Å in place of severed ones.", "It moves In atoms by up to 2.3 Å, so the values are of a face that has rearranged, and may no longer end as it was cut.", "The cut breaks 7.5 Ag–In (2.80 to 3.16 Å), 7.5 Sr–Ag (3.42 to 3.44 Å), 7.5 Sr–In (3.69 to 3.71 Å), 5.0 Sr–Ge (3.38 Å), 2.5 Ag–Ag (2.88 Å), 2.5 Ag–Ge (2.57 Å) and 2.5 In–Ge (2.76 Å) bonds per nm², besides 5.0 Sr–Ag (3.96 Å) contacts, for the two new faces together.", "Another cut of this face gives 0.71 J/m², as the mean of its two sides."]}, "run_times": {"this_property": ["The learned potential PET-OMat, first guess at the structure, which DFT may not use (5 atoms): 9 s on 4 vCPUs (Intel Xeon).", "The learned potential PET-OMat, screening and relaxations of candidate slabs, 3 runs (at most 112 atoms): from 27 s (1 face) to 2.8 min (12 faces) on 16 vCPUs, summing to 3.8 min.", "r²SCAN relaxation in a fixed cell, 6 runs (cell with vacuum): from 41 s (15 atoms, 72 k-points, 4 steps) to 3.6 min (50 atoms, 16 k-points, 6 steps) on 16 vCPUs (Intel Xeon), summing to 12 min.", "r²SCAN single point, 10 runs: from 14 s (5 atoms, 2,704 k-points) to 6.7 min (40 atoms, 63 k-points, cell with vacuum) on 16 vCPUs, summing to 18 min.", "r²SCAN single point, 2 runs (5 atoms): 2.1 min (1,656 k-points) and 2.2 min (1,716 k-points) on 4 vCPUs (Intel Xeon).", "Together these used 9.3 vCPU-hours.", "These runs were for 6 cuts of its faces together."]}}